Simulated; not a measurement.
{"formula": "Eu(NO3)3", "space_group": "P2_1/c", "property": "band gap and magnetic moments under pressure", "method": {"name": "r²SCAN+rVV10, from cells of slightly less and more volume with the shape and atoms relaxed, at 0 K", "program": "dft", "known_error": "In our tests of r²SCAN on nine mostly stiff crystals without moments, the gap's dE/d ln V was on average 1.0 eV from the measured one and its dE/dP 7 meV per GPa, though a soft crystal's error per GPa can be many times that, and those tests say nothing of a magnet's slopes."}, "notes": ["Its molecules, chains or layers are only weakly bound to one another, so the modulus, and any slope per GPa, is rough.", "The remaining notes are on the crystal's structure and ground state.", "r²SCAN puts Eu's filled 4f levels too high, which narrows the gap of a compound of divalent Eu or closes it, and its volume can be 5% too small. It also binds trivalent Eu too weakly, by about 0.6 eV for each Eu atom beyond its usual error, in our test against measurement.", "Beside the open 4f shell of trivalent Ce, Eu or Yb, the gap in r²SCAN+rVV10 usually opens at the 4f levels, and was 4 to 8 times too narrow in our tests on five oxides.", "r²SCAN+rVV10 can choose the wrong magnetic order, or give one to a crystal that really has none."], "caution": "Some of these results are doubtful; see the notes after them.", "structure": {"cell": {"a": 10.928, "b": 6.226, "c": 9.785, "beta": 93.58}, "sites": [["Eu", "4e", 0.2403, 0.179, 0.2119], ["N", "4e", 0.0054, 0.1171, 0.6668], ["N", "4e", 0.2915, 0.7267, 0.1933], ["N", "4e", 0.3835, 0.2121, 0.9687], ["O", "4e", 0.0438, 0.2463, 0.581], ["O", "4e", 0.0767, 0.0712, 0.7694], ["O", "4e", 0.098, 0.5385, 0.8485], ["O", "4e", 0.2207, 0.6841, 0.6044], ["O", "4e", 0.2652, 0.2244, 0.9589], ["O", "4e", 0.3179, 0.5332, 0.1837], ["O", "4e", 0.3368, 0.6636, 0.7908], ["O", "4e", 0.4328, 0.1536, 0.0794], ["O", "4e", 0.439, 0.2392, 0.3676]], "relaxed_in": "r²SCAN+rVV10", "starting_structure": "a calculated one from the Materials Project"}, "values": {"gap_slope_with_pressure_meV_per_GPa": 43.4, "gap_slope_with_log_volume_eV": -0.97, "least_direct_gap_slope_with_log_volume_eV": -0.92, "log_moment_slope_with_log_volume": 0.08, "hydrostatic_bulk_modulus_GPa": 22.3}, "ground_state": {"method": "r²SCAN+rVV10", "program": "dft", "energy_above_hull_meV_per_atom": 0, "band_gap_eV": 0.32, "magnetic_order": "ferromagnetic", "kind_of_order_is_decided_in_this_method": false}, "notes_on_the_results": {"notes": ["With 1% less and more volume (steps of 0.01 in ln V), and the shape and atoms relaxed, in the same magnetic order, the pressure changes by +0.23 and −0.21 GPa, which is a bulk modulus of 22.3 GPa. Each 1% of volume changes a by 0.35%, b by 0.19% and c by 0.45%, and the angles too.", "The r²SCAN+rVV10 gap changes by +10 meV when squeezed and by −9 meV when stretched, so dE/d ln V is −0.97 eV and dE/dP is 43.4 meV per GPa.", "The least direct gap changes by +10 meV when squeezed and by −9 meV when stretched, so its dE/d ln V is −0.92 eV and its dE/dP is 41.0 meV per GPa.", "The integral of the spin density's size, which is 0.50 μB per atom, changes by −0.08% when squeezed and by +0.08% when stretched, so d ln m/d ln V is 0.08. The net moment doesn't change.", "A slope of under 1 eV in the volume is within the method's error, so even its sign is unsure.", "The remaining notes are on the crystal's structure and ground state.", "Its Eu has a moment of about 6 μB, which marks it as trivalent, or nearly so. The real trivalent ion has no moment in its ground state, since its orbital moment, which is left out here, cancels its spin. r²SCAN+rVV10 also puts its one empty majority-spin 4f level at or just above the Fermi level, which closes any real gap or makes it far too narrow.", "The magnetic order is undecided, since the lowest states are too close to rank with confidence."]}, "run_times": {"this_property": ["r²SCAN+rVV10 relaxation in a fixed cell, 9 runs (52 atoms, 60 k-points, spin-polarised): from 52 s (1 step) to 4.8 min (7 steps) on 16 vCPUs, summing to 24 min.", "r²SCAN+rVV10 single point with band energies, 3 runs (52 atoms, 60 k-points, bands at 29 k-points, spin-polarised): 50 to 68 s each on 16 vCPUs, summing to 3.0 min.", "Together these used 7.3 vCPU-hours."]}}